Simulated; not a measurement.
{"formula": "TaRh3", "space_group": "Pm-3m", "property": "optical response and colour of a metal", "method": {"name": "r²SCAN", "program": "dft", "known_error": "In our tests on 21 metals, its reflectance near 633 nm missed the measured one by 4 percentage points in the median, but by 19 to 28 in copper, TiN and AuAl₂, and in an earlier test by 38 in VN."}, "notes": ["The spectrum is that of independent particles, without local fields or spin–orbit coupling. The free electrons' damping isn't calculated, but taken as 0.1 eV. The transitions between bands are smeared by 0.1 eV, and their lifetimes, which would smooth peaks and dips, are left out.", "A reflectance is a flat surface's at normal incidence, and the colour is that of its mirror reflection in daylight. They and ε are means over polarisations. The film is free-standing and has that mean ε, and the sunlight is AM1.5G. The sphere is far smaller than the wavelength, and a value for a range is a mean over photon energy. The dip is the lowest clear local minimum from 390 to 750 nm, and its place is only rough.", "The lowest plasmon is taken as the first energy at which ε₁ rises through zero with an ε₂ under 2, or under 5 if that zero is sharp. The strongest peak of energy loss can lie far higher. Over 8 eV ε₁ often grazes zero, so the plasmon can be many eV wide, and another zero could have counted. Its energy hasn't been tested against measurement."], "values": {"unscreened_plasma_energy_of_free_electrons_eV": 5.64, "lowest_plasmon_eV": 10.1, "interband_onset_eV": null, "reflectance_percent": {"450 nm": 60, "550 nm": 64, "633 nm": 59, "650 nm": 57}, "permittivity_at_633_nm": {"ε1": 26, "ε2": 37}, "dip_in_reflectance": {"wavelength_nm": 700, "reflectance_percent": 52}, "interband_ε2": {"0.5 eV": 13, "0.75 eV": 21, "1 eV": 41, "1.25 eV": 34, "1.5 eV": 29, "2 eV": 41, "3 eV": 41, "5 eV": 11}, "colour_CIELAB": {"L*": 83, "a*": 0, "b*": 2, "C*": 2}, "sunlight_absorbed_by_an_opaque_piece_percent": 40, "daylight_through_a_10_nm_film_percent": 10, "absorption_of_a_small_sphere_in_water_um2_per_um3": {"400 to 700 nm": 6.3, "700 to 1350 nm": 3.7}, "mean_interband_ε2_from_800_to_2500_nm": 29}, "structure": {"cell": {"a": 3.864}, "sites": [["Ta", "1a", 0, 0, 0], ["Rh", "3c", 0, 0.5, 0.5]], "relaxed_in": "r²SCAN", "starting_structure": "a measured one from the Crystallography Open Database"}, "ground_state": {"method": "r²SCAN", "program": "dft", "energy_above_hull_meV_per_atom": 0, "magnetic_order": "none"}, "notes_on_the_results": {"notes": ["The mean ε₁ first rises through zero at 0.74 eV, but with an ε₂ of 28 that is too damped to count as a plasmon. The lowest zero that is sharp, or has little loss, is the plasmon at 10.10 eV.", "Up to 8 eV, the mean ε₂ of the transitions between bands has local peaks of 43 at 1.1 eV, 49 at 2.1 eV, 41 at 3.1 eV and 4.6 at 7.7 eV. It is already over 1 at 0.3 eV, the lowest energy that is looked at, so no onset is given. A clear window, in which it stays under 1 just above the plasmon, is looked for only where the plasmon lies under 5 eV.", "Between 0.5 and 5 eV, a small sphere of it in water absorbs with its most prominent peak at 1.65 eV, where its cross-section for each volume is 4.9 μm² per μm³ and ε is 13 + 27i. By 5 eV that cross-section has risen further, to 38. The sphere's plasmon needs ε₁ near −3.5 and a small ε₂."]}, "run_times": {"this_property": ["r²SCAN single point with independent-particle optics (4 atoms, 11×11×11 k-mesh, 39 empty bands): 2.1 min on 4 vCPUs (Intel Xeon)."]}}